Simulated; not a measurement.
{"formula": "Y3Co8Sn4", "space_group": "P6_3mc", "property": "magnetic moments under pressure", "method": {"name": "r²SCAN, from cells of slightly less and more volume with the shape and atoms relaxed, at 0 K", "program": "dft", "known_error": "In our tests of r²SCAN on three strongly magnetic metals, the net moment's fall with pressure was within 12% of the measured one in two of them, but three times too small in YFe₂, and in 29 crystals whose d ln m/d ln V was 1 or more, another meta-GGA found no magnetic order in half, and typically differed by a factor of two in the rest."}, "notes": ["The values leave out spin–orbit coupling.", "The remaining notes are on the crystal's structure and ground state.", "r²SCAN puts the magnetic metals Cr, Fe and Co too low in energy beside many of their compounds, so one that has been made can seem unstable, most of all where that element is among its competing phases.", "r²SCAN can give a metal moments that are too large, or that the real one lacks, and can choose the wrong order."], "caution": "The crystal's structure or ground state is in some doubt; see the notes after the results.", "structure": {"cell": {"a": 8.967, "c": 7.362}, "sites": [["Y", "6c", 0.4711, 0.5289, 0], ["Co", "2a", 0, 0, 0.215], ["Co", "2b", "1/3", "2/3", 0.288], ["Co", "6c", 0.0983, 0.9017, 0.9679], ["Co", "6c", 0.1586, 0.8414, 0.675], ["Sn", "2b", "1/3", "2/3", 0.6663], ["Sn", "6c", 0.173, 0.827, 0.2956]], "relaxed_in": "r²SCAN", "starting_structure": "a calculated one from the Materials Project"}, "values": {"log_moment_slope_with_log_volume": 1.19, "hydrostatic_bulk_modulus_GPa": 113}, "ground_state": {"method": "r²SCAN", "program": "dft", "energy_above_hull_meV_per_atom": 83, "magnetic_order": "antiferromagnetic", "kind_of_order_is_decided_in_this_method": false}, "notes_on_the_results": {"notes": ["With 2% less and more volume (steps of 0.02 in ln V), and the shape and atoms relaxed, in the same magnetic order, the pressure changes by +2.37 and −2.14 GPa, which is a bulk modulus of 113 GPa. Each 1% of volume changes a by 0.32% and c by 0.36%.", "The integral of the spin density's size, which is 1.02 μB per atom, changes by −2.42% when squeezed and by +2.33% when stretched, so d ln m/d ln V is 1.19.", "The remaining notes are on the crystal's structure and ground state.", "The magnetic order is undecided, since the lowest states are too close to rank with confidence.", "In its magnetic order, a distortion shifts atoms by up to 0.03 Å, which is averaged out in the structure that is given."]}, "run_times": {"this_property": ["r²SCAN relaxation in a fixed cell, 6 runs (60 atoms, 100 k-points, spin-polarised): from 6.5 min (3 steps) to 10 min (5 steps) on 16 vCPUs (AMD EPYC), summing to 51 min."]}}